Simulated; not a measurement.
{"formula": "RhAs3", "space_group": "Im-3", "property": "the elastic constants, and the bulk, shear and Young's moduli, in a hybrid", "method": {"name": "small strains in a hybrid, starting from the crystal as relaxed in PBE0", "program": "dft", "run_in": "PBE0", "as_run": ["The DFT code strained the relaxed crystal in PBE0. Its stresses are corrected for a coarse k-mesh by runs of r²SCAN. r²SCAN has next to no gap there, so a second coarse mesh checks that correction. With unscreened exchange a metal's shear constants may be further off."], "in_general": "The crystal is strained slightly along each independent direction, in the hybrid that relaxed it and its own magnetic order. Each cell's atoms are relaxed on a coarse k-mesh, and r²SCAN's change of stress on a fine one corrects for that, except in a magnetic or correlated insulator, or where a strain nearly closes r²SCAN's gap. The moduli are Hill's means at 0 K. The DFT code relaxes the crystal and each strained cell's atoms, and gives the stresses. Our own scripts combine them and fit the constants.", "caveats": ["Those differ slightly, which adds to the error of any difference between the runs, and can by itself fail a check."]}, "caution": "Some of these results are doubtful; see the notes after them.", "structure": {"cell": {"a": 8.451}, "sites": [["Rh", "8c", 0.25, 0.25, 0.25], ["As", "24g", 0, 0.1457, 0.349]], "relaxed_in": "PBE0", "starting_structure": "a measured one from the Crystallography Open Database"}, "values": {"bulk_modulus_in_GPa": 136, "shear_modulus_in_GPa": 90, "Young's_modulus_in_GPa": 222}, "notes_on_the_results": {"notes": ["The DFT code strained the relaxed crystal in PBE0. Its stresses are corrected for a coarse k-mesh by runs of r²SCAN. r²SCAN has next to no gap there, so a second coarse mesh checks that correction. With unscreened exchange a metal's shear constants may be further off.", "Elastic constants in GPa (atoms relaxed under strains of about 2%): C₁₁ = 266, C₁₂ = 71.6, C₄₄ = 85.9.", "A polycrystal, by Hill's mean: bulk modulus 136 GPa, shear modulus 90.3 GPa, Young's modulus 222 GPa, Poisson's ratio 0.23.", "With 64 k-points on the coarse mesh in place of 27, the bulk and shear moduli are 137 and 90.0 GPa, and single strains' stiffnesses move by up to 1%.", "Held at PBE0's lattice and not its own, and with its atoms relaxed, r²SCAN gives a bulk modulus of 139 GPa and a shear modulus of 86.3 GPa."], "on_the_method": {"caveats": ["With 64 k-points on the coarse mesh in place of 27, the bulk and shear moduli are 137 and 90.0 GPa, and single strains' stiffnesses move by up to 1%."]}}, "run_times": {"this_calculation": ["r²SCAN relaxation in a fixed cell for the elastic constants, 3 runs (16 atoms, 8×8×8 k-mesh): from 47 s (3 steps) to 4.4 min (5 steps) on 16 vCPUs, summing to 6.8 min.", "PBE0 relaxation in a fixed cell for the elastic constants, 2 runs (16 atoms, 3×3×3 k-mesh, 3 steps): 79 to 84 s each on 16 vCPUs (Intel Xeon).", "r²SCAN single point for the elastic constants, 4 runs (16 atoms): from 7 s (3×3×3 k-mesh) to 13 s (4×4×4 k-mesh) on 4 vCPUs (AMD EPYC), summing to 39 s.", "r²SCAN single point for the elastic constants, 2 runs (16 atoms, 8×8×8 k-mesh): 22 to 27 s each on 16 vCPUs (AMD EPYC).", "PBE0 single point for the elastic constants, 2 runs (16 atoms, 4×4×4 k-mesh): 2.3 to 2.4 min each on 16 vCPUs (Intel Xeon).", "Together these used 4.0 vCPU-hours."]}}